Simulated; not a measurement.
{"formula": "Ta2O5", "space_group": "Pmma", "property": "Bader charges", "method": {"name": "r²SCAN, with Bader's analysis of the density", "program": "our DFT code", "known_error": "In our tests on over 100 crystals, our DFT code's and VASP's mean charges of an element differed by 0.01 e in the median, and by about 0.3 e at most, in perchlorates, where our DFT code's match a calculation with all the electrons."}, "notes": ["Sites are numbered by element in the order of the structure's list, and are given only where an element's atoms differ by 0.05 e or more.", "A Bader charge is not an oxidation state: in a salt it's usually smaller, and in an alloy it also counts how the atoms share the space.", "Our own script averages the atoms' charges, and gives any maximum of the density on a bond between two like atoms of a non-metal or metalloid to those atoms.", "The values leave out spin–orbit coupling.", "The remaining notes are on the crystal's structure and ground state.", "The gap in r²SCAN is typically 20 to 30% too narrow, by our tests."], "caution": "The crystal's structure or ground state is in some doubt; see the notes after the results.", "structure": {"cell": {"a": 7.337, "b": 3.841, "c": 6.178}, "sites": [["Ta", "2a", 0, 0, 0], ["Ta", "2e", 0.25, 0, 0.4677], ["O", "2b", 0, 0.5, 0], ["O", "2e", 0.25, 0, 0.1238], ["O", "2f", 0.25, 0.5, 0.4335], ["O", "4i", 0.0644, 0, 0.6871]], "relaxed_in": "r²SCAN", "starting_structure": "a calculated one from the Materials Project"}, "values": {"mean_charges_e": {"Ta": 3.08, "O": -1.23}, "charges_of_unlike_sites_e": {"O1": -1.2, "O2": -1.28, "O3": -1.2, "O4": -1.24}, "mean_basin_volumes_Å3": {"Ta": 9.1, "O": 13.8}}, "ground_state": {"method": "r²SCAN", "program": "our DFT code", "energy_above_hull_meV_per_atom": 43, "magnetic_order": "none"}, "notes_on_the_results": {"notes": ["The remaining notes are on the crystal's structure and ground state.", "The crystal lies 43 meV per atom above another structure of this formula, one built by analogy with a form of Nb₂O₅, in space group C2/c.", "Another structure of this formula, one from the Materials Project in space group C2/m, lies 29 meV per atom below the crystal."]}, "run_times": {"this_property": ["Our DFT code, r²SCAN single point with Bader charges (14 atoms, 224 k-points): 13 s on 4 vCPUs (AMD EPYC)."]}}